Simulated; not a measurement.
{"material": "amorphous SiO₂/largely crystalline HfO₂ with an oxide layer of 50% Tb and 50% Zr", "family": "dipole layers between amorphous silica and largely crystalline hafnia", "design": {"dopant": "Zr", "codopant": "Tb", "share": 50}, "added_cations_1e14_per_cm2": {"Tb": 3.63, "Zr": 3.63}, "method": "Learned potentials made this structure. NEP89 quenched the two films, and PET-MAD relaxed them, and then, with every mass set to 25 u, melted the middle of the stack at 5000 K, held it at 3200 K for 4.5 ps, cooled it to 1400 K in 9 ps and then to 100 K, and relaxed it. r²SCAN in our DFT code at 500 eV (PAW, Γ point, dipole correction) then relaxed it for up to 12 steps, towards 0.12 eV/Å. Atoms tagged 0 stayed where the potentials put them, and those tagged 2 moved as one body. The undoped stacks' and crystalline oxides' values were calculated beforehand in our DFT code, with the same PAW files. A threshold shift is the vacuum step of a blank, which is the same stack with a layer of HfO₂, less this stack's. The learned potential is poor for open 4f shells, so it melted Y in place of Tb, and only the DFT relaxation tells the two apart. There Tb is trivalent, with its 4f electrons held in the core, so their levels are left out of the gap.", "check_against_measurements": "This method missed its check: for six elements, differences between mean shifts were 0.32 V off, where 0.25 was allowed and predicting no change gives 0.44. That supports a large change's direction, and not its size. The other quantities are unchecked. No measured shift was compared for Tb. No measured shift was compared for Zr.", "limits": "There is no silicon channel, gate metal or fixed charge, and the layer was put at the interface by hand. The potentials have no explicit long-range electrostatics. PET-MAD's energies favour large dipoles more than r²SCAN's do, so it probably exaggerates differences between layers. The slab's free faces can set its gap. The melt's height is fixed by an assumed volume for each oxide, which the added thickness mostly repeats.", "note": "This is one small glass. Its step scatters from glass to glass by 0.6 to 1.2 V, depending on the layer, so only the mean of many is a prediction. A state's shares are as our DFT code divides it among the atoms, and another division would give other shares.", "caution": "Some of these results are doubtful; see the notes after them.", "zero_of_the_shifts": "The blank only adds HfO₂ to HfO₂, which should shift nothing, yet its vacuum step lies 0.26 ± 0.05 V from that of the stack with no layer, for an unknown cause. So the zero of these shifts is unsure by about that much, and those from the blank were mostly more negative than the measured ones.", "threshold_shift_of_all_cells_V": {"mean": -0.348, "standard_error": 0.06, "cells": 125, "mean_from_the_stack_with_no_layer": -0.085}, "r2SCAN": {"vacuum_step_hafnia_less_silica_eV": -1.832, "slab_gap_eV": 4.104, "highest_filled_state_shares": {"O": 0.94, "Si": 0.01, "Hf": 0.01, "Zr": 0.04, "Tb": 0.01}, "lowest_empty_state_shares": {"O": 0.39, "Si": 0.0, "Hf": 0.61, "Zr": 0.0, "Tb": 0.0}, "threshold_shift_V": -0.025, "largest_force_left_eV_per_angstrom": 0.061, "dopants": {"Tb": {"effective_coordination_number": 5.32, "oxygen_bond_angstrom": 2.27, "share_of_its_oxygens_on_Si": 0.35, "share_of_its_oxygens_on_Hf": 0.41}, "Zr": {"effective_coordination_number": 4.44, "oxygen_bond_angstrom": 2.026, "share_of_its_oxygens_on_Si": 0.41, "share_of_its_oxygens_on_Hf": 0.35}}, "Si_O_Si_bridges": 42, "oxygens_on_one_Si": 12, "O_O_bonds": 0}, "structure_from_the_learned_potentials": {"cell_angstrom": [10.5, 10.5, 29.0], "elements": "O O Si O Si O O O O O Si Si O O O O O O O Si O O Si O O O O O Si O O O O Si O Si O Si O O Si O O O Si O O O Si O Si Si Si Si Si O O O O O O O O O Si Si Si Si O Si O Si Hf O O O Hf Hf O O O O O O Hf Hf O O O O O O O O O O O O O O O Hf Hf O O Hf Hf O O Hf Hf O O O Hf O O Hf Hf Hf O Hf O O O O O Hf O O Hf Hf O Hf O O O O Hf Hf O O Hf Hf O O Zr O O Tb O Tb Zr O O O O O O O Zr O Tb Zr Tb O", "tags": "0001001101111000001110110011010100000101011001001011111111001111100000001122122121212221211112212222221121111222212211221121211222112111121211121111111111111111111111", "positions_angstrom": [[3.497, 2.172, 6.106], [4.709, 10.22, 8.433], [0.591, 2.062, 8.468], [7.533, 2.651, 9.177], [2.102, 1.363, 6.116], [1.678, 7.81, 5.008], [0.793, 2.068, 10.046], [2.83, 3.574, 10.737], [9.574, 1.588, 8.124], [8.356, 0.56, 10.436], [6.8, 4.015, 9.59], [7.829, 6.41, 11.262], [5.461, 3.729, 10.491], [1.025, 2.388, 5.451], [9.637, 4.157, 6.199], [4.038, 8.484, 5.66], [7.383, 0.137, 8.075], [5.687, 0.768, 6.266], [4.945, 8.332, 10.385], [4.106, 4.503, 11.011], [0.447, 4.626, 12.466], [10.448, 8.305, 8.741], [4.584, 1.01, 9.416], [7.667, 4.906, 10.642], [1.365, 6.654, 7.389], [8.922, 6.267, 7.82], [8.21, 7.413, 10.028], [2.369, 7.902, 9.651], [2.509, 8.99, 5.766], [1.059, 7.252, 12.475], [2.26, 10.498, 5.241], [3.193, 1.058, 10.209], [4.19, 7.248, 8.037], [8.236, 1.189, 8.943], [9.948, 6.637, 5.473], [6.011, 10.142, 7.407], [7.526, 5.428, 5.779], [3.9, 7.375, 9.616], [5.747, 3.474, 6.181], [6.78, 9.53, 11.932], [4.978, 2.168, 6.72], [10.465, 6.141, 10.213], [9.569, 3.63, 15.41], [4.911, 2.234, 8.364], [9.001, 5.64, 6.328], [6.469, 6.907, 11.985], [5.216, 6.1, 6.141], [1.629, 1.094, 7.665], [1.275, 7.79, 14.027], [0.963, 3.523, 7.828], [5.661, 8.352, 11.855], [9.527, 7.009, 9.156], [7.028, 0.53, 11.388], [2.162, 2.107, 10.919], [0.07, 6.079, 11.88], [3.948, 5.902, 10.255], [4.599, 8.339, 13.019], [1.721, 1.745, 12.409], [6.573, 4.87, 8.234], [2.074, 9.091, 7.319], [4.99, 7.74, 15.919], [5.741, 0.95, 10.52], [2.469, 6.903, 14.741], [7.733, 6.592, 16.053], [9.701, 2.57, 16.632], [6.244, 4.941, 6.627], [4.938, 7.596, 6.669], [1.471, 7.997, 8.314], [6.199, 8.6, 6.941], [1.042, 6.544, 5.79], [1.518, 5.007, 5.506], [0.704, 3.779, 6.226], [9.635, 8.971, 19.782], [0.825, 2.725, 19.787], [6.32, 6.474, 22.177], [9.82, 3.951, 21.987], [6.519, 3.738, 19.864], [8.07, 5.359, 22.469], [8.066, 9.238, 23.923], [7.897, 10.358, 20.263], [6.32, 3.95, 21.985], [8.026, 5.066, 20.304], [2.819, 6.474, 22.178], [9.858, 0.266, 18.733], [4.569, 5.36, 22.469], [1.068, 0.112, 22.455], [8.073, 6.799, 23.989], [9.76, 1.321, 13.885], [9.819, 1.231, 22.169], [7.355, 9.634, 15.154], [8.118, 7.856, 20.229], [5.753, 4.79, 14.74], [6.857, 2.542, 15.031], [4.567, 9.239, 23.926], [4.57, 6.798, 23.992], [1.052, 5.143, 20.309], [6.317, 9.202, 21.973], [4.568, 3.985, 23.938], [9.82, 6.477, 22.167], [4.567, 1.543, 23.983], [9.82, 9.205, 21.971], [6.32, 7.949, 23.559], [4.714, 6.228, 18.845], [6.17, 7.49, 18.353], [2.819, 9.2, 21.972], [6.79, 8.36, 16.56], [9.69, 4.09, 19.712], [8.881, 3.27, 17.9], [6.421, 10.062, 18.061], [1.068, 5.359, 22.468], [9.82, 7.947, 23.554], [1.07, 3.986, 23.94], [1.069, 1.543, 23.985], [8.199, 2.538, 20.096], [2.819, 7.948, 23.56], [2.818, 1.226, 22.167], [4.633, 7.61, 20.373], [4.565, 0.71, 18.127], [9.819, 2.693, 23.567], [6.319, 2.692, 23.565], [0.973, 7.904, 19.862], [1.237, 1.052, 18.709], [8.068, 3.985, 23.941], [8.852, 8.484, 17.67], [2.818, 3.95, 21.984], [6.065, 2.092, 18.639], [4.609, 4.732, 20.332], [4.568, 0.11, 22.453], [1.064, 6.798, 23.989], [6.319, 1.226, 22.171], [7.96, 1.12, 18.626], [2.647, 3.73, 19.9], [8.069, 1.543, 23.987], [2.885, 8.922, 19.925], [1.056, 7.652, 17.07], [10.323, 7.564, 14.725], [3.22, 7.542, 18.337], [1.068, 9.238, 23.925], [1.395, 6.415, 18.587], [8.069, 0.113, 22.454], [3.211, 2.089, 18.894], [1.868, 2.743, 14.806], [6.394, 8.79, 19.904], [2.819, 2.692, 23.563], [8.648, 1.278, 16.551], [0.639, 2.042, 17.07], [5.781, 3.184, 13.392], [1.86, 9.307, 14.381], [6.099, 4.789, 18.174], [7.203, 4.447, 16.244], [4.029, 0.296, 16.248], [2.998, 8.629, 16.305], [0.393, 2.989, 13.683], [4.389, 4.707, 12.579], [4.569, 10.247, 20.087], [4.48, 1.882, 13.436], [1.286, 10.374, 20.398], [10.11, 5.6, 18.098], [7.172, 1.572, 12.626], [2.915, 5.033, 18.405], [9.68, 7.099, 16.539], [9.016, 6.373, 12.343], [4.484, 6.459, 14.071], [7.974, 0.912, 14.569], [2.829, 0.914, 14.296], [2.658, 10.079, 18.228]]}, "structure_after_r2SCAN": {"cell_angstrom": [10.5, 10.5, 29.0], "elements": "O O Si O Si O O O O O Si Si O O O O O O O Si O O Si O O O O O Si O O O O Si O Si O Si O O Si O O O Si O O O Si O Si Si Si Si Si O O O O O O O O O Si Si Si Si O Si O Si Hf O O O Hf Hf O O O O O O Hf Hf O O O O O O O O O O O O O O O Hf Hf O O Hf Hf O O Hf Hf O O O Hf O O Hf Hf Hf O Hf O O O O O Hf O O Hf Hf O Hf O O O O Hf Hf O O Hf Hf O O Zr O O Tb O Tb Zr O O O O O O O Zr O Tb Zr Tb O", "tags": "0001001101111000001110110011010100000101011001001011111111001111100000001122122121212221211112212222221121111222212211221121211222112111121211121111111111111111111111", "positions_angstrom": [[3.497, 2.172, 6.106], [4.709, 10.22, 8.433], [0.591, 2.062, 8.468], [7.544, 2.646, 9.195], [2.102, 1.363, 6.116], [1.678, 7.81, 5.008], [0.802, 2.055, 10.046], [2.826, 3.547, 10.767], [9.574, 1.588, 8.124], [8.379, 0.534, 10.421], [6.802, 4.009, 9.58], [7.834, 6.392, 11.252], [5.45, 3.701, 10.43], [1.025, 2.388, 5.451], [9.637, 4.157, 6.199], [4.038, 8.484, 5.66], [7.383, 0.137, 8.075], [5.687, 0.768, 6.266], [4.946, 8.3, 10.384], [4.124, 4.455, 11.016], [0.396, 4.569, 12.434], [10.448, 8.305, 8.741], [4.594, 1.008, 9.413], [7.664, 4.888, 10.645], [1.365, 6.654, 7.389], [8.922, 6.267, 7.82], [8.201, 7.403, 10.023], [2.367, 7.877, 9.651], [2.509, 8.99, 5.766], [1.111, 7.169, 12.424], [2.26, 10.498, 5.241], [3.211, 1.045, 10.214], [4.19, 7.248, 8.037], [8.236, 1.189, 8.943], [9.948, 6.637, 5.473], [6.011, 10.142, 7.407], [7.526, 5.428, 5.779], [3.893, 7.343, 9.619], [5.747, 3.474, 6.181], [6.809, 9.479, 11.9], [4.978, 2.168, 6.72], [10.451, 6.114, 10.193], [9.647, 3.407, 15.463], [4.911, 2.234, 8.364], [9.001, 5.64, 6.328], [6.468, 6.871, 11.994], [5.216, 6.1, 6.141], [1.629, 1.094, 7.665], [1.384, 7.628, 13.99], [0.963, 3.523, 7.828], [5.663, 8.326, 11.846], [9.525, 7.007, 9.15], [7.048, 0.477, 11.355], [2.167, 2.072, 10.925], [0.067, 6.037, 11.854], [3.949, 5.884, 10.306], [4.636, 8.317, 13.037], [1.729, 1.677, 12.41], [6.573, 4.87, 8.234], [2.074, 9.091, 7.319], [5.154, 7.53, 15.901], [5.754, 0.934, 10.522], [2.636, 6.762, 14.623], [7.896, 6.344, 16.013], [9.873, 2.232, 16.575], [6.244, 4.941, 6.627], [4.938, 7.596, 6.669], [1.471, 7.997, 8.314], [6.199, 8.6, 6.941], [1.042, 6.544, 5.79], [1.518, 5.007, 5.506], [0.704, 3.779, 6.226], [9.796, 8.652, 19.738], [1.005, 2.425, 19.691], [6.494, 6.134, 22.146], [9.994, 3.611, 21.956], [6.69, 3.442, 19.838], [8.243, 5.019, 22.438], [8.239, 8.898, 23.892], [8.07, 10.041, 20.228], [6.493, 3.61, 21.954], [8.201, 4.752, 20.276], [2.993, 6.133, 22.147], [10.026, -0.042, 18.699], [4.743, 5.02, 22.438], [1.242, -0.229, 22.424], [8.246, 6.459, 23.958], [9.821, 1.198, 13.903], [9.992, 0.89, 22.138], [7.499, 9.378, 15.113], [8.281, 7.546, 20.202], [5.928, 4.608, 14.7], [6.887, 2.277, 15.043], [4.74, 8.899, 23.896], [4.743, 6.458, 23.961], [1.238, 4.829, 20.278], [6.49, 8.862, 21.942], [4.741, 3.645, 23.907], [9.993, 6.136, 22.136], [4.741, 1.203, 23.952], [9.993, 8.865, 21.94], [6.494, 7.608, 23.528], [4.885, 5.941, 18.814], [6.338, 7.203, 18.318], [2.993, 8.86, 21.942], [6.968, 8.104, 16.537], [9.874, 3.78, 19.695], [9.174, 2.871, 17.939], [6.582, 9.772, 18.02], [1.242, 5.019, 22.437], [9.993, 7.607, 23.523], [1.244, 3.645, 23.909], [1.242, 1.202, 23.954], [8.354, 2.232, 20.086], [2.993, 7.608, 23.529], [2.992, 0.886, 22.136], [4.802, 7.29, 20.35], [4.738, 0.44, 18.107], [9.993, 2.352, 23.536], [6.492, 2.352, 23.534], [1.137, 7.587, 19.816], [1.4, 0.74, 18.656], [8.241, 3.645, 23.91], [9.035, 8.189, 17.662], [2.991, 3.609, 21.953], [6.236, 1.801, 18.621], [4.779, 4.425, 20.303], [4.741, -0.23, 22.422], [1.238, 6.458, 23.958], [6.492, 0.886, 22.14], [8.142, 0.833, 18.604], [2.829, 3.432, 19.86], [8.242, 1.203, 23.956], [3.051, 8.612, 19.89], [1.236, 7.328, 17.023], [10.466, 7.278, 14.709], [3.386, 7.247, 18.305], [1.241, 8.898, 23.894], [1.57, 6.103, 18.54], [8.242, -0.227, 22.423], [3.381, 1.786, 18.879], [1.867, 2.758, 14.779], [6.563, 8.487, 19.87], [2.992, 2.352, 23.532], [8.744, 1.009, 16.5], [0.807, 1.583, 16.908], [5.807, 2.986, 13.415], [1.885, 9.153, 14.408], [6.283, 4.499, 18.152], [7.372, 4.173, 16.209], [4.108, 0.13, 16.238], [3.138, 8.416, 16.259], [0.405, 2.915, 13.634], [4.464, 4.56, 12.584], [4.736, 9.937, 20.061], [4.465, 1.722, 13.504], [1.459, 10.064, 20.354], [10.275, 5.29, 18.065], [7.215, 1.486, 12.615], [3.095, 4.723, 18.366], [9.845, 6.793, 16.518], [9.025, 6.378, 12.329], [4.69, 6.343, 14.003], [8.038, 0.684, 14.533], [2.768, 0.829, 14.398], [2.832, 9.776, 18.204]]}, "notes_on_the_results": {"known_limit": "Where our DFT code holds a lanthanide's 4f shell in the core, it uses pslibrary's PAW files with an added f projector. That projector was set by agreement with VASP, so a repeat in VASP isn't wholly independent. "}, "run_times": ["melt and quench of 2 cells with the learned potential PET-MAD, 64 runs (166 atoms): 2,493 to 5,575 s each on 4 vCPUs (AMD EPYC, Intel Xeon).", "r²SCAN relaxation in our DFT code, 127 runs (166 atoms): 112 to 939 s each on 16 vCPUs (AMD EPYC, Intel Xeon).", "HSE06 single point in our DFT code, 4 runs (166 atoms): 434 to 899 s each on 16 vCPUs (AMD EPYC, Intel Xeon)."]}